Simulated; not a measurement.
{"title": "A matched pair for the selective deposition of Ru: RuO₄, with pyridine as the inhibitor, on Cu(111) and on SiOCH", "precursor": "RuO₄ [ruthenium tetroxide]", "inhibitor": "pyridine", "co-reactant": "H₂ [hydrogen]", "series": ["Selective deposition: each precursor, after pyridine, on two surfaces. The first is bare Cu(111), and the second is methylated amorphous SiO₂ (a model of SiOCH), with 2.8 Si–CH₃ and 1.4 OH per nm²", "Selective deposition: RuO₄ [ruthenium tetroxide], after each inhibitor, on two surfaces. The first is bare Cu(111), and the second is methylated amorphous SiO₂ (a model of SiOCH), with 2.8 Si–CH₃ and 1.4 OH per nm²"], "method": "Plane-wave PAW DFT, on periodic slabs. Learned potentials quenched any glass and proposed the poses and paths, and r²SCAN+rVV10 refined the lowest, so it gives the structures, bond lengths and charges. The other functionals' energies are single points on those structures, with hybrids only where the slab has a gap. A lower pose or path may exist, and only a few sorts of first reaction were searched. On a layer those were up to three sorts at what is left of the surface, and one attack on the inhibitor.", "known_errors": "Such calculations failed our test of whether they predict a measured selectivity. A kinetic rule, which we fixed beforehand, turned their energies into a call of growth on one surface, on the other, or with no selectivity. It was right for 22 of 50 published cases (44%), where always saying “no selectivity” is right for 25. Of the 25 selective cases it got 6 and had 3 backwards, and it called 9 of the other 25 selective. Where all the functionals agreed it was right for 19 of 38. On 24 further cases it got 11, as does that same guess. This tests the slabs, the energies and that rule together, and says nothing of any one energy's accuracy. The simpler comparisons of rates that are given here weren't tested themselves, and neither they nor the methods' agreement should be read as a forecast of whether or where a film grows. Each surface is one small, ideal patch, which is taken to stay as it is. A rate is that of the most reactive site that was found, however scarce, so a face with few such sites can seem as reactive as one with many. Steps, grain boundaries, dirt, later reactions, the precursor's decomposition in the gas and the growth of nuclei are left out, so a ratio of first steps' rates isn't a film's selectivity. This method's transition states missed our check against measurements: r²SCAN+rVV10 put 18 of 19, mostly of small molecules on silicon and metals, lower against the gas than experiments do, and was off by 0.38 eV on average (76% of their mean size, or 3.7 decades in a rate at 250 °C), and rev-vdW-DF2 by 0.30 eV (59%). A second check judged r²SCAN+rVV10's mean errors by pass marks that we fixed beforehand. Its measurements are mostly of small molecules, and its desorptions mostly of weakly bound ones, near 200 K. The 55 free-energy barriers to desorption from metals were 22% off, mostly too high, which passes, but is no better than guessing one value for all (rev-vdW-DF2 was 30% off, mostly too low, and misses). Without Au and Ag r²SCAN+rVV10's error is 32%, which would miss. The 31 on bare oxides and graphite were 18% off, which passes (rev-vdW-DF2 was 29% off, and misses). The 20 prefactors of desorption were 1.5 decades off, mostly too high, which only just passes, but is no better than guessing one value for all. The 16 free-energy barriers to a first reaction on metals were 26% off, mostly too low, which misses (rev-vdW-DF2 was 26% off, mostly too low, and misses). The 14 free-energy barriers to a layer's decomposition on metals were 51% off, mostly too high, which misses, and is no better than guessing one value for all (rev-vdW-DF2 was 50% off, and misses). The worst was four times too high, in a perfect layer that left its fragments no free site, and 3 more layers gave no value. The 10 chances that a precursor reacts at a collision were 4.2 decades off, too high in 8, which misses, and is no better than guessing one value for all (rev-vdW-DF2 was 4.0 decades off, too high in 8, and misses). About half of those references are our estimates from the dose that saturates a face, whereas the calculation is for its best site. The 12 chances that H₂ or CH₄ reacts at a collision with a metal were 1.6 decades off, too high in 12, which passes (rev-vdW-DF2 was 1.0 decades off, too high in 10, and passes). The 43 full layers' densities were 27% off, which misses. On metals the outcome was right for 42 of 43 molecules that react on heating, and 18 of 27 that leave whole, which misses. Another 5 of its slowest cases hadn't ended. No rate was checked for a precursor of Mo, Ru or Hf, on a native oxide, or for any precursor on a layer. The SiOCH slab may not be in its lowest form. ", "definitions": "Energies are electronic ones, in eV, with no zero-point term. A binding energy, a top and a reaction energy count from the surface and the molecule apart, and are negative where they lie lower. A reaction's top is its highest saddle, or what stands in for one, and its products may lie higher still. Its barrier is that top above the whole molecule's bound state, as it's given. No barrier was searched between that state and the gas or a path's start, so the desorption barrier is taken as the binding's size. A reaction's values are those of the site where its path was followed, and its product may lie lower at another. A table of the fastest reaction's rates takes each method's own fastest at each temperature. But on a layer each reaction's way in from the gas was followed too, and gives the top where it's the harder step. A layer's loss counts from the intact layer, with any co-reactant apart. It's that of one of the better-held molecules, so a weaker one may go sooner, and the last ones later. A method that has no value for it is given r²SCAN+rVV10's in the fates. Those and the uptakes are a freshly dosed layer's, before any co-reactant. A star marks what is bound to the surface, and ·H a molecule or ligand that has taken up a hydrogen.", "rates": {"about": "Rates are by transition-state theory, from each named method's energies on r²SCAN+rVV10's structures, with a value for each temperature. The spread is the range of the methods' logarithms. rev-vdW-DF2 and optB88-vdW are close kin, so their agreement shows little. Gases are ideal, with their translation, rigid rotation, symmetry number and spin. Calculated vibrations are r²SCAN+rVV10's harmonic ones, of the whole molecule and of the surface's light atoms that it engages. A small imaginary one counts as real, and any under 50 cm⁻¹ is raised to that. Vibrations from the clean face are r²SCAN+rVV10's harmonic ones for the same sort of state without the inhibitor, so they leave out any entropy that crowding takes. Estimated vibrations come from a rule of ours, which turns a gas's rigid motions into soft vibrations and is fitted to calculated ones, so their prefactors are only typical ones. On 919 calculated states, most of them outside that fit, it misses the free energy's thermal part by 12% on average (about 13-fold in a rate at 280 °C), and by far more with bulky ligands, so it's shifted to match a like calculated state where there is one. Every site is taken to cover 0.2 nm², to match the calculated one, to ignore its neighbours and to trap each molecule that strikes it while it's empty. Desorption follows from that by detailed balance. “At once” marks a constant over kT/h, about 10¹³ s⁻¹, where this theory fails and no spread is given. A reaction's rate is how fast an unreacted site is converted for good, if that were its only reaction. A product can fall back until its by-product leaves, or until a further step uses it up, which is assumed to take a second. Only the time that a site spends unreacted is counted, so a rate can exceed that step's. A layer's group that leaves as a molecule counts as lost only once it's in the gas. An H atom that splits off an arriving molecule on a metal is assumed not to return. The rate includes the wait for a molecule, so it can't exceed the collisions, and methods that all reach that limit may still differ on the barrier. Tunnelling, other conformers and a weakly bound molecule's free gliding are left out, so the spread isn't the whole error. These are single steps on an ideal face, and not rates of growth.", "celsius": [150, 250, 350], "pressures_Pa": {"precursor": 10, "inhibitor": 100, "co-reactant": 100}}, "surfaces": {"Cu(111)": {"is": "bare Cu(111)", "work_function_eV": {"r²SCAN+rVV10": 4.93}}, "SiOCH": {"is": "methylated amorphous SiO₂ (a model of SiOCH), with 2.8 Si–CH₃ and 1.4 OH per nm²", "note": "This is one patch of 1.5 nm² of one glass, whose sites differ from each other and from other patches'. It has strained small rings, and hollows about 5 Å deep. Its methyls are all on top, where a real low-k film also has them inside, and often pores.", "slab's_band_edges_from_the_vacuum_eV": {"r²SCAN+rVV10": {"highest_filled": -7.73, "lowest_empty": -1.43}, "HSE06-D3(BJ)": {"highest_filled": -8.57, "lowest_empty": -1.24}}}}, "precursor_on_the_clean_surfaces": {"Cu(111)": {"cell": "0.88 nm², 64 atoms before the gas, 4×4 k-points and 540 eV", "whole_molecule": {"held_by": "9 bonds between its O and the face's Cu and 1 bond between its Ru and the face's Cu", "shortest_distances_Å": {"its O to the face's Cu": 1.97, "its Ru to the face's Cu": 2.66}, "its_most_stretched_bond": "Ru–O, by 14%", "bader_charge_of_the_bound_molecule_e": -1.94, "binding_energy_eV": {"r²SCAN+rVV10": -3.62, "rev-vdW-DF2": -2.58, "optB88-vdW": -2.7, "spread": "1.04 eV (29%)"}, "vibrations": "calculated", "desorption": {"log10_prefactor_per_second_at_250_C": 16.9, "log10_rate_constant_per_second": {"r²SCAN+rVV10": [-25.5, -17.4, -11.9], "rev-vdW-DF2": [-13.1, -7.3, -3.5], "optB88-vdW": [-14.5, -8.4, -4.4], "spread": [12.4, 10.1, 8.4]}}}, "fastest_reaction_by_r²SCAN+rVV10_at_250_C": {"equation": "RuO₄ → RuO₃* + O*", "doubts": ["Some of these results are doubtful; see the notes after them."], "sort": "scission of its Ru–O bond", "lengths_at_its_top_Å": {"Ru–O, parting": 2.71}, "bader_charge_of_the_gas's_atoms_at_its_end_e": -2.28, "barrier_eV": {"r²SCAN+rVV10": 0.81, "rev-vdW-DF2": 0.79, "optB88-vdW": 0.8, "spread": "0.02 eV (2%)"}, "top_eV": {"r²SCAN+rVV10": -2.81, "rev-vdW-DF2": -1.79, "optB88-vdW": -1.9, "spread": "1.02 eV (36%)"}, "reaction_energy_eV": {"r²SCAN+rVV10": -3.31, "rev-vdW-DF2": -2.19, "optB88-vdW": -2.28, "spread": "1.12 eV (34%)"}, "vibrations": "calculated", "log10_prefactor_per_second_at_250_C": 13.0, "notes_on_the_results": {"doubts": ["By r²SCAN+rVV10 at 250 °C its product mostly falls back, so its rate rests on the assumed further step, and would be higher if that is quicker, as when its parts move apart on the metal or one of them desorbs.", "One of its bonds parts where no saddle was located, so its saddle is that of another stage.", "Its reaction energy is that of a lower form of the product, to which no way was calculated."]}}, "log10_rate_of_the_fastest_reaction_per_site_per_second": {"r²SCAN+rVV10": [-3.0, -2.3, -1.9], "rev-vdW-DF2": [-3.9, -3.1, -2.5], "optB88-vdW": [-4.2, -3.3, -2.7], "spread": [1.2, 1.0, 0.8]}}, "SiOCH": {"cell": "1.45 nm², 109 atoms before the gas, 1×1 k-points and 540 eV", "doubts": ["Some of these results are doubtful; see the notes after them."], "whole_molecule": {"held_by": "1 hydrogen bond between its O and the face's H", "shortest_distances_Å": {"its O to the face's H": 2.04}, "bader_charge_of_the_bound_molecule_e": -0.03, "binding_energy_eV": {"r²SCAN+rVV10": -0.6, "rev-vdW-DF2": -0.48, "optB88-vdW": -0.69, "HSE06-D3(BJ)": -0.7, "ωB97M-V": -0.58, "spread": "0.22 eV (37%)"}, "vibrations": "calculated", "desorption": {"log10_prefactor_per_second_at_250_C": 15.4, "log10_rate_constant_per_second": {"r²SCAN+rVV10": [9.5, 10.7, 11.4], "rev-vdW-DF2": [11.0, 11.9, 12.5], "optB88-vdW": [8.5, 9.8, 10.7], "HSE06-D3(BJ)": [8.4, 9.8, 10.6], "ωB97M-V": [9.8, 10.9, 11.6], "spread": [2.6, 2.1, 1.9]}}}, "fastest_reaction_by_r²SCAN+rVV10_at_250_C": {"equation": "C–H* + RuO₄ → C–(RuO₄·H)*", "doubts": ["Some of these results are doubtful; see the notes after them."], "sort": "addition of the face's C–H to two of its oxo ligands", "lengths_at_its_top_Å": {"C–H, parting": 1.49, "H–O, forming": 1.12, "O–C, forming": 2.27}, "bader_charge_of_the_gas's_atoms_at_its_end_e": -1.21, "barrier_eV": {"r²SCAN+rVV10": 1.39, "rev-vdW-DF2": 1.3, "optB88-vdW": 1.37, "HSE06-D3(BJ)": 1.3, "ωB97M-V": 1.37, "spread": "0.09 eV (6%)"}, "top_eV": {"r²SCAN+rVV10": 0.78, "rev-vdW-DF2": 0.83, "optB88-vdW": 0.68, "HSE06-D3(BJ)": 0.6, "ωB97M-V": 0.79, "spread": "0.23 eV (29%)"}, "reaction_energy_eV": {"r²SCAN+rVV10": -1.36, "rev-vdW-DF2": -1.07, "optB88-vdW": -1.23, "HSE06-D3(BJ)": -2.16, "ωB97M-V": -2.54, "spread": "1.47 eV (108%)"}, "vibrations": "calculated", "log10_prefactor_per_second_at_250_C": 11.5, "notes_on_the_results": {"doubts": ["Its reaction energy is that of a lower form of the product, to which no way was calculated."]}}, "log10_rate_of_the_fastest_reaction_per_site_per_second": {"r²SCAN+rVV10": [-8.9, -7.2, -6.0], "rev-vdW-DF2": [-9.5, -7.7, -6.4], "optB88-vdW": [-7.7, -6.3, -5.2], "HSE06-D3(BJ)": [-6.7, -5.4, -4.5], "ωB97M-V": [-9.0, -7.3, -6.1], "spread": [2.8, 2.3, 1.9]}, "other_reactions": [{"equation": "O–H* + RuO₄ → O–RuO₃(OH)*", "r²SCAN+rVV10": {"top_eV": 0.74, "reaction_energy_eV": 0.54}, "notes_on_the_results": {"doubts": ["At 250 °C its product mostly falls back."]}}], "notes_on_the_results": {"doubts": ["The search for poses also met a reacted state at about -1.7 eV in r²SCAN+rVV10, below the bound molecule and every product on the surface that is given. No path to it is given, so the molecule may be held more firmly than these values and rates suggest."]}}}, "inhibitor_on_the_clean_surfaces": {"Cu(111)": {"cell": "0.88 nm², 64 atoms before the gas, 4×4 k-points and 510 eV", "whole_molecule": {"held_by": "1 bond between its N and the face's Cu", "shortest_distances_Å": {"its N to the face's Cu": 2.07}, "bader_charge_of_the_bound_molecule_e": 0.04, "binding_energy_eV": {"r²SCAN+rVV10": -0.98, "rev-vdW-DF2": -0.78, "optB88-vdW": -0.84, "spread": "0.20 eV (20%)"}, "vibrations": "calculated", "desorption": {"log10_prefactor_per_second_at_250_C": 16.4, "log10_rate_constant_per_second": {"r²SCAN+rVV10": [6.1, 8.1, 9.4], "rev-vdW-DF2": [8.5, 10.0, 11.0], "optB88-vdW": [7.7, 9.4, 10.5], "spread": [2.4, 1.9, 1.6]}}}, "fastest_reaction_by_r²SCAN+rVV10_at_250_C": {"equation": "pyridine → C₅H₄N* + H*, by C–H scission", "doubts": ["Some of these results are doubtful; see the notes after them."], "sort": "scission of one of its C–H bonds", "lengths_at_its_top_Å": {"C–H, parting": 1.57}, "bader_charge_of_the_gas's_atoms_at_its_end_e": -0.69, "barrier_eV": {"r²SCAN+rVV10": 1.07, "rev-vdW-DF2": 1.16, "optB88-vdW": 1.27, "spread": "0.20 eV (19%)"}, "top_eV": {"r²SCAN+rVV10": 0.09, "rev-vdW-DF2": 0.39, "optB88-vdW": 0.43, "spread": "0.34 eV"}, "reaction_energy_eV": {"r²SCAN+rVV10": -0.76, "rev-vdW-DF2": -0.35, "optB88-vdW": -0.32, "spread": "0.44 eV (58%)"}, "vibrations": "calculated", "log10_prefactor_per_second_at_250_C": 12.6, "notes_on_the_results": {"doubts": ["By r²SCAN+rVV10 at 250 °C its H could return within a second, so its rate holds only if that H is carried off."]}}, "log10_rate_of_the_fastest_reaction_per_site_per_second": {"r²SCAN+rVV10": [1.1, 1.2, 1.3], "rev-vdW-DF2": [-2.3, -1.6, -1.1], "optB88-vdW": [-2.8, -2.0, -1.4], "spread": [3.9, 3.2, 2.7]}}, "SiOCH": {"cell": "1.45 nm², 109 atoms before the gas, 1×1 k-points and 540 eV", "whole_molecule": {"held_by": "1 hydrogen bond between its N and the face's H", "shortest_distances_Å": {"its N to the face's H": 1.63}, "bader_charge_of_the_bound_molecule_e": 0.08, "binding_energy_eV": {"r²SCAN+rVV10": -0.84, "rev-vdW-DF2": -0.81, "optB88-vdW": -0.98, "HSE06-D3(BJ)": -0.92, "ωB97M-V": -0.82, "spread": "0.17 eV (20%)"}, "vibrations": "calculated", "desorption": {"log10_prefactor_per_second_at_250_C": 16.6, "log10_rate_constant_per_second": {"r²SCAN+rVV10": [7.7, 9.4, 10.6], "rev-vdW-DF2": [8.1, 9.7, 10.8], "optB88-vdW": [6.1, 8.1, 9.4], "HSE06-D3(BJ)": [6.7, 8.6, 9.9], "ωB97M-V": [8.0, 9.6, 10.7], "spread": [2.0, 1.6, 1.4]}}}, "reactions": "None was found, of the sorts that are searched."}}, "inhibitor_layers": {"Cu(111)": {"form": "a layer of C₅H₄N from pyridine, held by N–Cu and C–Cu bonds (pyridine → C₅H₄N* + ½ H₂)", "molecules_in_the_cell": 7, "molecules_per_nm2": 4.7, "height_Å": 5.3, "bonds_to_the_face": {"C–Cu": {"for_each_molecule": 1.7, "mean_Å": 2.06}, "N–Cu": {"for_each_molecule": 1.0, "mean_Å": 2.0}}, "share_of_the_face_hidden_from_above": 0.95, "widest_opening_from_above_Å": 1.0, "widest_opening_with_one_missing_Å": 2.7, "energy_of_adding_the_first_eV": {"r²SCAN+rVV10": -0.44, "rev-vdW-DF2": -0.2, "optB88-vdW": -0.22, "spread": "0.24 eV (55%)"}, "loss_by_H₂": {"equation": "C₅H₄N* + H₂ → pyridine + H*", "top_eV": {"r²SCAN+rVV10": 0.7, "rev-vdW-DF2": 0.84, "optB88-vdW": 0.93, "spread": "0.23 eV (33%)"}, "reaction_energy_with_the_by_product_in_the_gas_eV": {"r²SCAN+rVV10": -0.02, "rev-vdW-DF2": -0.15, "optB88-vdW": 0.01, "spread": "0.16 eV"}, "vibrations": "calculated", "log10_rate_per_molecule_per_second": {"r²SCAN+rVV10": [-3.8, -2.4, -1.3], "rev-vdW-DF2": [-5.6, -3.7, -2.5], "optB88-vdW": [-6.6, -4.6, -3.2], "spread": [2.8, 2.2, 1.9]}, "notes_on_the_results": {"doubts": ["This is of H₂'s binding. No bound state of the whole molecule was found."]}}, "notes_on_the_results": {"doubts": ["At 200 °C, with the inhibitor at 100 Pa and what it gives off at 0.1 Pa, this layer's free energy is about 0.8 eV a cell above that of a layer of 2 molecules, by r²SCAN+rVV10 and a lone molecule's thermal terms. So it would fill only with more of the inhibitor, or less of that gas."]}}, "SiOCH": {"no_layer": "No layer was built, since by r²SCAN+rVV10 the whole molecule leaves within a second even at 100 °C, and no reaction that was found would leave a lasting product within an hour at 1 kPa and up to 400 °C."}}, "precursor_on_a_full_layer": {"Cu(111)": {"note": "These take the layer as given, though r²SCAN+rVV10 doesn't show it to stay at 350 °C.", "cell": "1.48 nm², with 178 atoms in the slab and its layer, 2×2 k-points and a cutoff of 540 eV", "doubts": ["Some of these results are doubtful; see the notes after them."], "not_searched": ["The products of scission of its Ru–O bond didn't keep their bonds as DFT relaxed them."], "whole_molecule": {"held_by": "bonding of its O to the face's Cu and bonding of its Ru to the face's Cu", "shortest_distances_Å": {"its O to the face's Cu": 1.95}, "height_of_its_Ru_above_the_undisturbed_layer's_highest_heavy_atom_Å": -1.8, "bader_charge_of_the_bound_molecule_e": -2.15, "binding_energy_eV": {"r²SCAN+rVV10": -2.71, "rev-vdW-DF2": -1.63, "optB88-vdW": -1.85, "spread": "1.08 eV (40%)"}, "vibrations": "estimated", "desorption": {"log10_prefactor_per_second_at_250_C": 17.0, "log10_rate_constant_per_second": {"r²SCAN+rVV10": [-15.1, -9.0, -4.8], "rev-vdW-DF2": [-2.3, 1.4, 3.9], "optB88-vdW": [-4.9, -0.7, 2.2], "spread": [12.8, 10.4, 8.7]}}}, "fastest_reaction_by_r²SCAN+rVV10_at_250_C": {"equation": "[C₅H₃N]H* + RuO₄ → [C₅H₃N]ORuO₂(OH)*, where the inhibitor's group is in square brackets", "sort": "an attack at a C–H bond of the inhibitor's, whose carbon is bonded to C", "lengths_at_its_top_Å": {"C–H, parting": 1.09, "H–O, forming": 2.04, "C–O, forming": 1.7}, "barrier_eV": {"r²SCAN+rVV10": 1.81, "rev-vdW-DF2": 1.01, "optB88-vdW": 1.07, "spread": "0.80 eV (44%)"}, "top_eV": {"r²SCAN+rVV10": -0.9, "rev-vdW-DF2": -0.62, "optB88-vdW": -0.77, "spread": "0.28 eV (31%)"}, "vibrations": "estimated", "log10_prefactor_per_second_at_250_C": 13.2}, "log10_rate_of_the_fastest_reaction_per_site_per_second": {"r²SCAN+rVV10": [-8.9, -4.7, -2.2], "rev-vdW-DF2": [0.6, 2.6, 2.2], "optB88-vdW": [-0.2, 1.9, 1.8], "spread": [9.5, 7.3, 4.4]}, "notes_on_the_results": {"doubts": ["The search moved inhibitors by up to 1.7 Å across the face, and the energies include that. No barrier to those moves was calculated, so the layer may block more than this shows."]}}}, "precursor_on_a_layer_with_one_molecule_missing": {"Cu(111)": {"note": "These take the layer as given, though r²SCAN+rVV10 doesn't show it to stay at 350 °C.", "cell": "1.48 nm², with 168 atoms in the slab and its layer, 2×2 k-points and a cutoff of 540 eV", "not_searched": ["No further reaction was searched, since in the learned potential the precursor reacts freely with the face itself."], "whole_molecule": {"held_by": "bonding of its O to the face's Cu and bonding of its Ru to the face's Cu", "shortest_distances_Å": {"its O to the face's Cu": 1.92}, "height_of_its_Ru_above_the_undisturbed_layer's_highest_heavy_atom_Å": -1.7, "bader_charge_of_the_bound_molecule_e": -1.81, "binding_energy_eV": {"r²SCAN+rVV10": -3.63, "rev-vdW-DF2": -2.67, "optB88-vdW": -2.9, "spread": "0.96 eV (26%)"}, "vibrations": "estimated", "desorption": {"log10_prefactor_per_second_at_250_C": 17.0, "log10_rate_constant_per_second": {"r²SCAN+rVV10": [-26.1, -17.8, -12.2], "rev-vdW-DF2": [-14.7, -8.6, -4.5], "optB88-vdW": [-17.4, -10.8, -6.4], "spread": [11.4, 9.2, 7.7]}}}, "fastest_reaction_by_r²SCAN+rVV10_at_250_C": {"equation": "RuO₄ → RuO₃* + O*", "doubts": ["Some of these results are doubtful; see the notes after them."], "sort": "scission of its Ru–O bond", "lengths_at_its_top_Å": {"Ru–O, parting": 2.49}, "barrier_eV": {"r²SCAN+rVV10": 0.34, "rev-vdW-DF2": 0.48, "optB88-vdW": 0.52, "spread": "0.18 eV (53%)"}, "top_eV": {"r²SCAN+rVV10": -3.29, "rev-vdW-DF2": -2.2, "optB88-vdW": -2.39, "spread": "1.09 eV (33%)"}, "reaction_energy_eV": {"r²SCAN+rVV10": -3.5, "rev-vdW-DF2": -2.34, "optB88-vdW": -2.55, "spread": "1.16 eV (33%)"}, "vibrations": "from the clean face and estimated", "log10_prefactor_per_second_at_250_C": 13.2, "notes_on_the_results": {"doubts": ["By r²SCAN+rVV10 at 250 °C its product mostly falls back, so its rate rests on the assumed further step, and would be higher if that is quicker, as when its parts move apart on the metal or one of them desorbs."]}}, "log10_rate_of_the_fastest_reaction_per_site_per_second": {"r²SCAN+rVV10": [-1.4, -1.0, -0.7], "rev-vdW-DF2": [-3.8, -2.9, -2.3], "optB88-vdW": [-4.1, -3.2, -2.5], "spread": [2.7, 2.2, 1.8]}}}, "comparison": {"about": "These are calculated steps on ideal slabs, and no forecast of whether or where a film grows, even where the methods agree. A rule that we built on such steps called 22 of 50 published cases of selective deposition rightly (44%), where always saying “no selectivity” gets 25. What follows comes from the same states as the rates above. The precursor's uptake is how often an empty site gains it for at least a second. Where the bound molecule stays that long, every collision is assumed to count, less any that a calculated saddle before that state turns back. Otherwise it's the collisions times the chance of its likeliest reaction that leaves its central atom there. It has a range where a product can fall back or carry that atom off, or where the whole molecule, if it ignored its neighbours, would fill most sites but leaves within a second, as the further step that uses that state up takes a second or no time. Where r²SCAN+rVV10 has a by-product leave within that second, its calculated exit is the further step, and gives no range. By our own criterion the inhibitor stays where a lone molecule takes the layer's form within 100 s at 100 Pa, and then can't return to the gas within a second. A form that loses an H to a metal, or an acidic one to a bare metallic nitride's N or a metal's adsorbed O (whose hop to the metal is assumed), stays instead unless it's over 0.2 eV uphill in free energy, with that H adsorbed or gone as H₂ at 0.1 Pa, and always where we lack the H's energy. The layer is then taken to be complete, unless heat removes one of its molecules, or takes one over the top of a scission on a metal (other than a β hydrogen's), within a second, which may only thin it, and the precursor then has no rate. Nor has it where a form that wouldn't last crosses such a top, or loses one of two fragments other than H, sooner than it returns to the gas. Otherwise, where no form stays the surface is taken to be clean, though a few molecules may still break there, and where only another form does, whose layer wasn't calculated, the precursor has no rate. A layer is full by our own cut-off on what a further molecule gains, and a missing molecule's site is as it was before the inhibitor came. Further bonds, cross-links and reactions of a molecule's leftover ligands are left out, and only a few sorts of loss were searched. A form that has given off a by-product is assumed not to return, though on a hydroxylated oxide it might, by taking a neighbouring OH's proton.", "the_inhibitor's_fate": {"Cu(111)": {"note": "These leave out its decomposition, which has no calculated rate.", "r²SCAN+rVV10": ["stays but may not fill its layer", "stays only if its by-product can't return", "doesn't stay"], "rev-vdW-DF2": ["doesn't stay", "doesn't stay", "doesn't stay"], "optB88-vdW": ["doesn't stay", "doesn't stay", "doesn't stay"]}, "SiOCH": {"r²SCAN+rVV10": ["doesn't stay", "doesn't stay", "doesn't stay"], "rev-vdW-DF2": ["doesn't stay", "doesn't stay", "doesn't stay"], "optB88-vdW": ["doesn't stay", "doesn't stay", "doesn't stay"], "HSE06-D3(BJ)": ["doesn't stay", "doesn't stay", "doesn't stay"], "ωB97M-V": ["doesn't stay", "doesn't stay", "doesn't stay"]}}, "log10_of_the_precursor's_uptake_on_Cu(111)_over_that_on_SiOCH": {"without the inhibitor": {"r²SCAN+rVV10": [13.2, 11.5, 10.2], "rev-vdW-DF2": [13.8, 11.9, 10.6], "optB88-vdW": [12.0, 10.5, 9.5], "spread": [1.8, 1.4, 1.1]}}, "at_250_C": {"the inhibitor": "By r²SCAN+rVV10, on Cu(111) the inhibitor stays only if its by-product can't return, and on SiOCH it doesn't stay. On Cu(111) the layer's form lasts only if the H that it loses is carried off. On Cu(111) H₂ removes a better-held molecule of the layer in about 10^2 s (C₅H₄N* + H₂ → pyridine + H*, +0.0 eV). What that leaves can differ from the calculated gap. On Cu(111) the full layer's free energy is about 1.2 eV a cell above that of the clean face, with its by-product at 0.1 Pa, so it may not fill. On Cu(111) no rate is given for the layer's loss by heat. By rev-vdW-DF2 and optB88-vdW, on Cu(111) it doesn't stay.", "without the inhibitor": "By r²SCAN+rVV10, on Cu(111) the precursor binds by 3.6 eV and stays, and is assumed to be taken up at every collision, which is an upper limit, as any barrier on its way in is left out. On SiOCH the precursor is taken up by reacting (C–H* + RuO₄ → C–(RuO₄·H)*), at about 10^-7 s⁻¹. On SiOCH a reaction whose path wasn't found could be faster. Its calculated uptake is at least tenfold faster on Cu(111) by all 3 methods."}}, "run_times": {"about": "Measured hours of all the calculations that this pair draws on, most of which other records share. A card is a GPU.", "programs": ["dft", "dft", "PET-MAD-S 1.6.0", "simple-dftd3 1.7"], "r²SCAN+rVV10": {"core_hours": 1102.41}, "rev-vdW-DF2": {"core_hours": 121.15}, "optB88-vdW": {"core_hours": 138.41}, "HSE06-D3(BJ)": {"core_hours": 0.08, "card_hours": 0.06}, "ωB97M-V": {"core_hours": 0.19, "card_hours": 0.12}, "searches, and other runs": {"core_hours": 328.13, "card_hours": 0.13}}}